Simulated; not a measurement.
{"formula": "C5H4IN2O2Rh", "space_group": "P2_1/c", "property": "orbital make-up of the electronic states", "method": {"name": "r²SCAN+rVV10, with Löwdin's projections of the states", "program": "our DFT code", "known_error": "In our tests on 61 crystals, our DFT code and VASP agreed within 0.05 eV on a centre and 1 point on a share nine times in ten, but another choice of orbitals often changes a share by 10 to 60% of itself, and typically moves a centre by 0.1 eV, or by 0.3 for an early metal's d and 0.7 for a metal's p."}, "notes": ["Our DFT code projects the states on free atoms' orbitals, made orthogonal by Löwdin's method, and our own script averages over energy, so counts and shares are approximate.", "A shell's centre is the mean energy of the middle 80% of its filled states, over all its element's atoms, and its marks are the means around their 10% and 90% points. Its count includes its share of the bonds, so a formally empty shell has one too.", "Energies are from the valence-band top, and states are counted down to −12 eV. A shell may have gaps between its marks, so its centre is a mean and needn't be a level. Weight in a distant band can pull a mark far out, and the centre too.", "The shares of the highest filled and the lowest empty state are means over any states that are degenerate with them. Those within 0.3 eV can differ, since a flatter band nearby can outweigh that state.", "The rest of the states lies in shells that aren't named, such as most elements' outer s, or in no orbital, as between the atoms. Most metals' empty p shells aren't projected on, so their neighbours' counts and shares take in part of that weight.", "These states are calculated without spin–orbit coupling, which would split I 5p.", "The remaining notes are on the crystal's structure and ground state.", "In a crystal of molecules, the gap in r²SCAN+rVV10 was typically 35 to 45% narrower than by G₀W₀ in our tests."], "structure": {"cell": {"a": 10.254, "b": 6.795, "c": 14.428, "beta": 121.09}, "sites": [["Rh", "4e", 0.009, 0.1077, 0.226], ["C", "4e", 0.0851, 0.608, 0.4227], ["C", "4e", 0.1961, 0.1054, 0.2387], ["C", "4e", 0.3453, 0.6186, 0.3702], ["C", "4e", 0.3677, 0.5962, 0.2266], ["C", "4e", 0.4525, 0.6105, 0.3383], ["O", "4e", 0.1393, 0.6087, 0.5149], ["O", "4e", 0.3135, 0.1041, 0.2473], ["N", "4e", 0.2038, 0.6091, 0.2838], ["N", "4e", 0.2208, 0.5953, 0.1976], ["H", "4e", 0.1263, 0.5896, 0.1224], ["H", "4e", 0.3628, 0.6326, 0.4503], ["H", "4e", 0.4006, 0.5868, 0.167], ["H", "4e", 0.4254, 0.1174, 0.1112], ["I", "4e", 0.1707, 0.1094, 0.4438]], "relaxed_in": "r²SCAN+rVV10", "starting_structure": "a measured one from the Crystallography Open Database"}, "values": {"filled_shells": {"Rh 4d": {"electrons_per_atom": 8.0, "centre_eV": -2.88, "lower_mark_eV": -7.8, "upper_mark_eV": -0.9}, "C 2p": {"electrons_per_atom": 2.5, "centre_eV": -6.31, "lower_mark_eV": -10.3, "upper_mark_eV": -2.3}, "O 2p": {"electrons_per_atom": 4.4, "centre_eV": -7.32, "lower_mark_eV": -10.0, "upper_mark_eV": -4.4}, "N 2p": {"electrons_per_atom": 3.3, "centre_eV": -6.77, "lower_mark_eV": -11.4, "upper_mark_eV": -2.4}, "H 1s": {"electrons_per_atom": 0.6, "centre_eV": -8.1, "lower_mark_eV": -11.5, "upper_mark_eV": -5.7}, "I 5p": {"electrons_per_atom": 5.4, "centre_eV": -2.02, "lower_mark_eV": -3.2, "upper_mark_eV": -1.0}}, "shares_within_0.3_eV_of_the_valence_band_top_percent": {"Rh 4d": 74, "I 5p": 9, "C 2p": 2, "N 2p": 1, "the rest": 13}, "shares_within_0.3_eV_of_the_conduction_band_bottom_percent": {"C 2p": 48, "O 2p": 14, "Rh 4d": 11, "I 5p": 5, "N 2p": 3, "H 1s": 1, "the rest": 18}, "shares_of_the_highest_filled_state_percent": {"Rh 4d": 77, "I 5p": 6, "C 2p": 2, "N 2p": 1, "the rest": 13}, "shares_of_the_lowest_empty_state_percent": {"C 2p": 48, "O 2p": 13, "Rh 4d": 9, "I 5p": 6, "N 2p": 3, "H 1s": 1, "the rest": 20}}, "ground_state": {"method": "r²SCAN+rVV10", "program": "our DFT code", "energy_above_hull_meV_per_atom": 244, "magnetic_order": "none"}, "notes_on_the_results": {"notes": ["What a shell has below the lowest energy that is counted, as in the 2s bands of N, O and F, is left out, so its count can be short. That limit may run through a band here, so the marks and centres of C 2p, O 2p, N 2p and H 1s may depend on it."]}, "run_times": {"this_property": ["Our DFT code, r²SCAN+rVV10 single point with density of states (60 atoms, 36 k-points, 240-point k-mesh for the density of states): 5.2 min on 16 vCPUs (Intel Xeon)."]}}